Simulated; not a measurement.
{"formula": "BaBe(AsO4)F", "space_group": "Cc", "property": "orbital make-up of the electronic states", "method": {"name": "r²SCAN, with Löwdin's projections of the states", "program": "our DFT code", "known_error": "In our tests on 61 crystals, our DFT code and VASP agreed within 0.05 eV on a centre and 1 point on a share nine times in ten, but another choice of orbitals often changes a share by 10 to 60% of itself, and typically moves a centre by 0.1 eV, or by 0.3 for an early metal's d and 0.7 for a metal's p."}, "notes": ["Our DFT code projects the states on free atoms' orbitals, made orthogonal by Löwdin's method, and our own script averages over energy, so counts and shares are approximate.", "A shell's centre is the mean energy of the middle 80% of its filled states, over all its element's atoms, and its marks are the means around their 10% and 90% points. Its count includes its share of the bonds, so a formally empty shell has one too.", "What a shell has below the lowest energy that is counted, as in the 2s bands of N, O and F, is left out, so its count can be short.", "Energies are from the valence-band top, and states are counted down to −12 eV, or −17 for Ba 5p and As 4s. A shell may have gaps between its marks, so its centre is a mean and needn't be a level. Weight in a distant band can pull a mark far out, and the centre too.", "The shares of the highest filled and the lowest empty state are means over any states that are degenerate with them. Those within 0.3 eV can differ, since a flatter band nearby can outweigh that state.", "The empty d shell of Ba is projected on for the shares, and not for the counts.", "The d shell of Ba is wide enough to take in part of the neighbours' states, so its weight in the filled states can be too high.", "These states are calculated without spin–orbit coupling, which would split Ba 5p.", "The remaining notes are on the crystal's structure and ground state.", "The gap in r²SCAN is typically 20 to 30% too narrow, by our tests."], "caution": "Some of these results are doubtful; see the notes after them.", "structure": {"cell": {"a": 7.017, "b": 7.029, "c": 9.272, "beta": 111.22}, "sites": [["Ba", "4a", 0, 0.1254, 0], ["Be", "4a", 0.0918, 0.3751, 0.661], ["As", "4a", 0.4336, 0.134, 0.8329], ["O", "4a", 0.0229, 0.4176, 0.8065], ["O", "4a", 0.1001, 0.1954, 0.336], ["O", "4a", 0.2068, 0.1704, 0.6872], ["O", "4a", 0.3923, 0.1302, 0.002], ["F", "4a", 0.2382, 0.4661, 0.1447]], "relaxed_in": "r²SCAN", "starting_structure": "a calculated one from the Open Quantum Materials Database"}, "values": {"filled_shells": {"Ba 5p": {"electrons_per_atom": 5.9, "centre_eV": -9.81, "lower_mark_eV": -9.9, "upper_mark_eV": -9.1}, "As 4s": {"electrons_per_atom": 0.5, "centre_eV": -7.85, "lower_mark_eV": -8.4, "upper_mark_eV": -6.8}, "As 4p": {"electrons_per_atom": 1.2, "centre_eV": -4.27, "lower_mark_eV": -5.2, "upper_mark_eV": -2.2}, "O 2p": {"electrons_per_atom": 5.0, "centre_eV": -1.91, "lower_mark_eV": -5.4, "upper_mark_eV": -0.2}, "F 2p": {"electrons_per_atom": 5.7, "centre_eV": -2.61, "lower_mark_eV": -3.9, "upper_mark_eV": -1.1}}, "shares_within_0.3_eV_of_the_valence_band_top_percent": {"O 2p": 94, "Ba 5d": 2, "F 2p": 2, "the rest": 2}, "shares_within_0.3_eV_of_the_conduction_band_bottom_percent": {"O 2p": 21, "As 4s": 17, "Ba 5d": 1, "the rest": 60}, "shares_of_the_highest_filled_state_percent": {"O 2p": 96, "Ba 5d": 1, "the rest": 2}, "shares_of_the_lowest_empty_state_percent": {"O 2p": 18, "As 4s": 16, "Ba 5d": 1, "the rest": 65}}, "ground_state": {"method": "r²SCAN", "program": "our DFT code", "energy_above_hull_meV_per_atom": 0, "magnetic_order": "none"}, "notes_on_the_results": {"notes": ["The highest energy at which Ba 5p holds most of the states is −9.69 eV, and the next band begins 1.50 eV above that.", "The rest of the states lies in shells that aren't named, such as most elements' outer s, or in no orbital, as between the atoms. At the conduction-band bottom it is so large that the named shells are a poor description. Most metals' empty p shells aren't projected on, so their neighbours' counts and shares take in part of that weight."]}, "run_times": {"this_property": ["Our DFT code, r²SCAN single point with density of states, 2 runs (16 atoms, 108 k-points, 1,008-point k-mesh for the density of states): 83 s to 3.4 min each on 16 vCPUs (Intel Xeon).", "Of these, the runs added for the analysis of the shells (methods run: r²SCAN) used 54 vCPU-minutes.", "Of these, the runs added for the analysis of the band edges (methods run: r²SCAN) used 22 vCPU-minutes.", "A calculation may also rest on runs that weren't added for it."]}}